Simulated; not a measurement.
{"formula": "Na3Pu4O12", "space_group": "P-1", "property": "band gap", "method": {"name": "HSE06, without phonons or spin–orbit coupling", "program": "dft", "known_error": "We have no test on such magnets, and in our tests on four magnetic dioxides of actinides HSE06 missed the measured gap by 0.3 eV on average."}, "notes": ["The least direct gap is taken within one spin.", "Spin–orbit coupling, which is left out, splits a partly filled f shell, and may change this gap markedly.", "Coordinates of k are in the reciprocal axes of the conventional cell.", "The remaining notes are on the crystal's structure and ground state.", "A partly filled 5f shell has several states in r²SCAN, and a calculation can end in one that is up to 0.1 eV per atom above the lowest, with another gap and another ranking of the magnetic orders. An order of the 5f electrons can distort a crystal far more here than it really does: in our tests it strained a cubic one by 3.5%.", "r²SCAN puts the filled 5f levels of plutonium too high and the empty ones too low, so the real gap may be much wider than r²SCAN's, as it was by 1.5 to 2 eV in our tests of three dioxides.", "r²SCAN can choose the wrong magnetic order, or give one to a crystal that really has none."], "caution": "The crystal's structure or ground state is in some doubt; see the notes after the results.", "structure": {"cell": {"a": 7.024, "b": 7.122, "c": 7.124, "alpha": 109.34, "beta": 108.55, "gamma": 108.64}, "sites": [["Na", "1a", 0, 0, 0], ["Na", "1e", 0.5, 0.5, 0], ["Na", "1f", 0.5, 0, 0.5], ["Pu", "1b", 0, 0, 0.5], ["Pu", "1c", 0, 0.5, 0], ["Pu", "1d", 0.5, 0, 0], ["Pu", "1h", 0.5, 0.5, 0.5], ["O", "2i", 0.0959, 0.8189, 0.3217], ["O", "2i", 0.175, 0.4003, 0.1801], ["O", "2i", 0.2264, 0.0255, 0.8095], ["O", "2i", 0.2778, 0.6872, 0.0036], ["O", "2i", 0.3241, 0.3226, 0.5963], ["O", "2i", 0.4832, 0.1858, 0.2788]], "relaxed_in": "r²SCAN", "starting_structure": "a calculated one from the Alexandria database"}, "values": {"band_gap_eV": 2.16, "gap_type": "indirect", "valence_top_at": "zone-boundary point k = (0.5, −0.5, 0.5)", "conduction_bottom_at": "zone-boundary point k = (0.5, 0, 0)", "least_direct_gap_eV": 2.23, "least_direct_gap_at": "zone-boundary point k = (0.5, −0.5, 0.5)", "band_gap_with_spin_orbit_eV": null}, "ground_state": {"method": "r²SCAN", "program": "dft", "energy_above_hull_meV_per_atom": 100, "band_gap_eV": 0.62, "band_gap_with_spin_orbit_eV": 0.48, "magnetic_order": "ferrimagnetic"}, "notes_on_the_results": {"notes": ["Both edges belong to the majority spin.", "HSE06 with spin–orbit coupling isn't set up here for magnets. The change that the coupling makes in r²SCAN would leave a gap of 2.03 eV, but what it does to this partly filled shell there needn't hold in HSE06.", "The remaining notes are on the crystal's structure and ground state.", "The crystal's relaxation began in space group Im-3 with 19 atoms in the primitive cell, and didn't keep that symmetry.", "The ground state's moments on plutonium are the spins alone, without the orbital moments that spin–orbit coupling brings. The real moments on plutonium, and their order, may be quite different, or they may vanish.", "Against the structure on which the magnetic orders were first compared, the lowest one's relaxation strains the crystal by up to 2.4% and shifts atoms by up to 0.24 Å."]}, "run_times": {"this_property": ["HSE06 single point with band energies, 2 runs (19 atoms, 3×3×3 k-mesh, bands at 8 k-points, spin-polarised): 13 to 15 min each on 16 vCPUs.", "PBEsol+U single point, 2 runs (19 atoms, 2×2×2 k-mesh, spin-polarised): 66 s to 2.2 min each on 4 vCPUs (Intel Xeon).", "PBEsol+U search for the lowest filling of the orbitals (19 atoms, 2×2×2 k-mesh, spin-polarised, light settings): 3.9 min on 4 vCPUs (Intel Xeon).", "Together these used 8.1 vCPU-hours."]}}